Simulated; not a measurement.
{"formula": "KCaLaCl6", "space_group": "P-31c", "property": "refractive index and optical absorption", "method": {"name": "r²SCAN+rVV10 by independent particles, moved to HSE06's gap, without excitons, local fields, phonons or spin–orbit coupling", "program": "dft", "known_error": "In our tests on 54 crystals with direct gaps over 1.2 eV, it missed the refractive index measured below the gap by 3% on average, while Abbe numbers were about a quarter too high, and absorption near the edge was often only half the measured."}, "notes": ["r²SCAN+rVV10 misplaces the f levels of La, so the transitions from or to them are unreliable.", "The onsets rest on HSE06's gap, which is too narrow in such halides, and leave out excitons, which lower a real edge and so take back part of that error. In our tests on five, that gap lay from 1.5 eV under the measured edge of absorption to 0.3 above it.", "The remaining notes are on the crystal's structure and ground state.", "The gap of a halide in r²SCAN+rVV10 is typically 25 to 35% too narrow, by our tests."], "caution": "Some of these results are doubtful; see the notes after them.", "values": {"refractive_index_at_long_wavelengths": 1.62, "electronic_permittivity": 2.62, "refractive_index_at_589_nm": 1.64, "refractive_index_at_589_nm_by_polarisation": {"across c": 1.65, "along c": 1.62}, "birefringence_at_long_wavelengths": 0.026, "birefringence_at_589_nm": 0.028, "abbe_number": 48, "onset_of_direct_absorption_at_1_per_μm_eV": 6.72, "onset_above_band_gap_eV": 0.13, "onset_of_direct_absorption_at_10_per_μm_eV": 7.03, "direct_absorption_at_589_nm_per_μm": 0, "efficiency_of_an_ideal_solar_cell_0.5_μm_thick_by_direct_absorption_percent": 0.0}, "structure": {"cell": {"a": 7.241, "c": 12.659}, "sites": [["K", "2b", 0, 0, 0], ["Ca", "2c", "1/3", "2/3", 0.25], ["La", "2d", "2/3", "1/3", 0.25], ["Cl", "12i", 0.0069, 0.3673, 0.1305]], "relaxed_in": "r²SCAN+rVV10", "starting_structure": "a calculated one from the Alexandria database"}, "ground_state": {"method": "r²SCAN+rVV10", "program": "dft", "energy_above_hull_meV_per_atom": 73, "magnetic_order": "none"}, "notes_on_the_results": {"notes": ["Every transition is moved up by 1.45 eV, which makes the least direct gap 6.66 eV, as in HSE06. The band gap in HSE06 is 6.58 eV, and without phonons nothing is absorbed between the two.", "The transition across r²SCAN+rVV10's least direct gap, at Γ, is forbidden or nearly so: its Kane energy 2|p|²/m is under 0.01 eV. The first transition at that point whose mean Kane energy is 1 eV or more lies 0.99 eV higher.", "The polarisations' onsets lie close together: their spread, from where one reaches 1 per μm to where all do, is 0.01 eV.", "Up to 14 eV, the mean ε₂, smoothed by 0.1 eV, has peaks of 3.1 at 7.9 eV and 4.5 at 9.9 eV.", "Spin–orbit coupling, which is left out, narrows the band gap by 0.08 eV, and may move the onsets by as much."]}, "run_times": {"this_property": ["HSE06 single point with band energies (18 atoms, 12 k-points, bands at 2 k-points): 17 s on 16 vCPUs (AMD EPYC).", "r²SCAN+rVV10 single point with independent-particle optics (18 atoms, 48 k-points, 206 bands, k·p interpolation between the k-points): 2.4 min on 4 vCPUs (Intel Xeon).", "r²SCAN+rVV10 single point with independent-particle optics (18 atoms, 48 k-points, 1 k-point for the optics, 88 empty bands): 68 s on 4 vCPUs (Intel Xeon).", "Together these used 19 vCPU-minutes."]}}